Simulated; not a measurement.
{"formula": "Ca2RhSnO6", "space_group": "P2_1/c", "property": "electric field gradients and quadrupole couplings", "method": {"name": "r²SCAN", "program": "dft", "known_error": "In our tests on 74 crystals, none a known magnet or with a U, 83 quadrupole couplings lay typically 10% from the measured ones, but small ones can be far off, and in four salts with nearly degenerate d orbitals Fe's Mössbauer splittings were mostly 1.6 to 3 times too large."}, "notes": ["The gradients are for atoms at rest. Vzz is the tensor's principal value of largest size. A coupling is the size of eQVzz/h, for the isotope's tabulated quadrupole moment Q (Stone, IAEA, INDC(NDS)-0833, 2021). A site's number counts its element's sites in the structure's order.", "Spin–orbit coupling is left out, which can move the gradients at and beside Sn. In our tests it moved some heavy elements' by next to nothing, and Bi's in Bi₂Se₃ by over half.", "The gradients are those of the magnetic state, whose order, uneven filling of the orbitals or slight distortion can give a site a gradient or an asymmetry that the structure's symmetry forbids. Where it makes a site's atoms differ, the largest is given. An NQR line leaves out the hyperfine field of that order, which would split it.", "The remaining notes are on the crystal's structure and ground state.", "The magnetic orders were compared without spin–orbit coupling, which is strong on Rh, and can change which is lowest.", "r²SCAN can choose the wrong magnetic order, or give one to a crystal that really has none."], "caution": "The crystal's structure or ground state is in some doubt; see the notes after the results.", "values": {"sites": {"Ca": {"Vzz_1e21_V_per_m2": -2.54, "asymmetry": 0.06, "isotope": "43Ca", "quadrupole_coupling_size_MHz": 2.51, "highest_NQR_line_MHz": 0.537}, "Rh": {"Vzz_1e21_V_per_m2": -15.9, "asymmetry": 0.56}, "Sn": {"Vzz_1e21_V_per_m2": -3.54, "asymmetry": 0.77}, "O1": {"Vzz_1e21_V_per_m2": 11.4, "asymmetry": 0.08, "Vzz_axis": "at 13° to its shortest bond (to Rh)", "isotope": "17O", "quadrupole_coupling_size_MHz": 7.06, "highest_NQR_line_MHz": 2.11}, "O2": {"Vzz_1e21_V_per_m2": 10.6, "asymmetry": 0.24, "Vzz_axis": "towards a neighbouring Rh", "isotope": "17O", "quadrupole_coupling_size_MHz": 6.57, "highest_NQR_line_MHz": 1.95}, "O3": {"Vzz_1e21_V_per_m2": 10.6, "asymmetry": 0.16, "Vzz_axis": "towards a neighbouring Rh", "isotope": "17O", "quadrupole_coupling_size_MHz": 6.55, "highest_NQR_line_MHz": 1.96}}}, "structure": {"cell": {"a": 5.423, "b": 5.648, "c": 9.408, "beta": 124.58}, "sites": [["Ca", "4e", 0.2336, 0.0575, 0.7497], ["Rh", "2a", 0, 0, 0], ["Sn", "2d", 0.5, 0, 0.5], ["O", "4e", 0.1412, 0.2006, 0.4458], ["O", "4e", 0.2471, 0.6965, 0.449], ["O", "4e", 0.3461, 0.037, 0.2444]], "relaxed_in": "r²SCAN", "starting_structure": "a calculated one from the Alexandria database"}, "ground_state": {"method": "r²SCAN", "program": "dft", "energy_above_hull_meV_per_atom": 51, "magnetic_order": "antiferromagnetic"}, "notes_on_the_results": {"notes": ["By Löwdin's projections, O1's p orbital along the axis of Vzz holds 1.49 electrons, and the two across it 1.77 each on average; O2's p orbital along the axis of Vzz holds 1.50 electrons, and the two across it 1.75 each on average; O3's p orbital along the axis of Vzz holds 1.50 electrons, and the two across it 1.75 each on average. These counts move charge from anions to cations, so they compare only between sites with like neighbours, and to about 0.03 electron. In our tests such counts followed large changes of a gradient, but not always those of about 10%.", "The remaining notes are on the crystal's structure and ground state.", "The ground state's band edges weren't searched for again with spin–orbit coupling, so its gap with that may be too wide.", "Without a U, the gap in r²SCAN of a compound with moments on an open d shell can be several times too narrow."]}, "run_times": {"this_property": ["r²SCAN single point with electric field gradients (40 atoms, 210 k-points, spin-polarised): 80 s on 16 vCPUs (AMD EPYC).", "r²SCAN single point (40 atoms, 210 k-points, spin-polarised): 1.9 min on 16 vCPUs (AMD EPYC).", "Together these used 52 vCPU-minutes."]}}